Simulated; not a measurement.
{"material": "amorphous Sc₀.₆La₀.₄O₁.₅ on 4H-SiC", "family": "amorphous insulators on GaN and silicon carbide", "design": {"channel": "4H-SiC", "host": "Sc", "guest": "La", "share": 0.4, "nitrogen": 0}, "what": "one cell of amorphous Sc₀.₆La₀.₄O₁.₅", "formula": "La16Sc24O60", "method": "Quenched from the melt with the learned potential PET-MAD, which also gave the vibrations, and relaxed with its cell in r²SCAN (our DFT code). The gap with vibrations is from one snapshot, so its difference from the gap at rest is noisy. A gap is at Γ. It passes over one filled level for every 20 anions, and up to as many empty ones that are spread over fewer than ten atoms. The optical permittivity is from r²SCAN in VASP.", "check_against_measurements": {"summary": "Barriers for holes were compared with 18 photoemission values from three groups, mostly of simple oxides on GaN. A change of insulator within one group's values was 0.63 eV off, against 1.03 eV for predicting no change, but among the metal oxides alone it was hardly better than predicting no change. Barriers for electrons failed the same check (1.6 eV off, no better than no change), and oxynitrides, the interface's own dipole and the other properties are unchecked.", "properties": {"barrier for holes": {"bar": "missed, with an error in a change of 0.63 eV, where 0.5 was allowed and predicting no change gives 1.03", "least_change_taken_as_resolved": "0.65 eV"}}, "failed": {"barrier for electrons": "an error in a change of 1.63 eV, against a bar of 0.50 and 1.60 for predicting no change"}}, "known_limit": "Against 12 measured cases on GaN and SiC, ten of this method's conduction edges were within about 0.8 eV, as often high as low. MgO's was about 3 eV too low, and that of an oxide of Al and Ti 1.5 eV too high. So a change in the barrier for electrons between insulators was no better than predicting none.", "caveats": ["By our own rule, a cell is partly crystallised if its cations' strongest Bragg peak is over half a perfect crystal's. Glassy ones have 0.15 to 0.4 of it, and some lie between.", "The hybrid's gaps of these glasses can miss those of real films by about 2 eV either way. Silica's is 9.9 eV against a measured 8.9 (Afanas'ev and Stesmans, 2000), and MgO's barriers on GaN are 2.3 eV for holes and 0.1 for electrons, against a measured 1.2 and 2.8 (Supardan and colleagues, 2019)."], "quench_ps": 13.8, "partly_crystallised": false, "density_g_cm3": 4.743, "optical_permittivity_zz": 4.131, "gap_ev": {"r2scan": 4.146, "hse06": 5.198, "dielectric_dependent_pbe0": 5.871, "dielectric_dependent_pbe0_with_vibrations": 5.561}, "cations": {"La": {"anions_around": 6.5, "median_bond_angstrom": 2.453}, "Sc": {"anions_around": 5.5, "median_bond_angstrom": 2.102}}, "largest_force_left_ev_angstrom": 0.04, "structure_from_learned_potential": {"lattice_angstrom": [[11.402, 0.0, 0.0], [0.0, 11.402, 0.0], [0.0, 0.0, 11.402]], "sites_fractional": [["O", 0.9138, 0.0803, 0.5194], ["La", 0.8369, 0.228, 0.3812], ["Sc", 0.6841, 0.3123, 0.1481], ["La", 0.9636, 0.141, 0.046], ["O", 0.0669, 0.005, 0.935], ["O", 0.4374, 0.7011, 0.6882], ["O", 0.8588, 0.7269, 0.4402], ["La", 0.5124, 0.1032, 0.3184], ["La", 0.8678, 0.1565, 0.6999], ["Sc", 0.4885, 0.0838, 0.6562], ["O", 0.6957, 0.7666, 0.6523], ["O", 0.9624, 0.3413, 0.7204], ["La", 0.2551, 0.0508, 0.8735], ["Sc", 0.8521, 0.4355, 0.6072], ["O", 0.7614, 0.2825, 0.579], ["O", 0.6872, 0.6428, 0.2842], ["O", 0.2267, 0.3543, 0.7861], ["O", 0.8409, 0.825, 0.2165], ["Sc", 0.3649, 0.2345, 0.0855], ["O", 0.1049, 0.3742, 0.2985], ["Sc", 0.0456, 0.6471, 0.9949], ["La", 0.745, 0.7068, 0.0745], ["O", 0.9954, 0.567, 0.5923], ["O", 0.8383, 0.0665, 0.8838], ["O", 0.4597, 0.692, 0.4349], ["Sc", 0.9825, 0.4489, 0.1744], ["O", 0.9746, 0.8208, 0.6416], ["Sc", 0.8493, 0.6886, 0.6131], ["O", 0.0572, 0.5141, 0.8753], ["La", 0.8574, 0.4268, 0.9058], ["O", 0.9149, 0.7789, 0.9838], ["O", 0.9126, 0.4057, 0.4469], ["Sc", 0.3768, 0.8396, 0.5043], ["O", 0.203, 0.6225, 0.6858], ["O", 0.1705, 0.1394, 0.4727], ["O", 0.6756, 0.9813, 0.356], ["O", 0.0812, 0.8751, 0.4145], ["La", 0.3452, 0.552, 0.5477], ["O", 0.6361, 0.9277, 0.0885], ["O", 0.501, 0.4493, 0.8519], ["O", 0.354, 0.6561, 0.9409], ["Sc", 0.1056, 0.4753, 0.717], ["Sc", 0.5884, 0.3023, 0.5409], ["O", 0.4253, 0.1759, 0.9246], ["Sc", 0.2404, 0.3006, 0.3734], ["O", 0.5939, 0.4612, 0.1113], ["La", 0.2054, 0.0094, 0.2889], ["O", 0.0785, 0.0936, 0.7005], ["O", 0.1811, 0.3842, 0.5427], ["La", 0.4449, 0.8177, 0.04], ["O", 0.999, 0.3376, 0.0317], ["O", 0.1811, 0.6344, 0.4338], ["Sc", 0.7573, 0.9739, 0.2056], ["O", 0.3297, 0.1542, 0.7031], ["O", 0.6025, 0.0059, 0.7757], ["O", 0.3784, 0.934, 0.3565], ["O", 0.5102, 0.4494, 0.5768], ["O", 0.1037, 0.7462, 0.1658], ["O", 0.317, 0.1883, 0.2582], ["La", 0.2445, 0.6043, 0.2299], ["O", 0.4344, 0.6367, 0.1611], ["O", 0.1359, 0.779, 0.9016], ["O", 0.8913, 0.5597, 0.0545], ["O", 0.6023, 0.7313, 0.9053], ["O", 0.0366, 0.9981, 0.1757], ["Sc", 0.1128, 0.7348, 0.5676], ["Sc", 0.0663, 0.4893, 0.4372], ["Sc", 0.2916, 0.7354, 0.801], ["Sc", 0.1672, 0.3824, 0.9712], ["O", 0.7371, 0.5501, 0.5261], ["La", 0.9414, 0.8908, 0.8307], ["Sc", 0.5533, 0.84, 0.7521], ["O", 0.8214, 0.3992, 0.2356], ["La", 0.5345, 0.5134, 0.3026], ["O", 0.3412, 0.4463, 0.3534], ["La", 0.6315, 0.1055, 0.9487], ["O", 0.2773, 0.9429, 0.082], ["O", 0.5407, 0.1975, 0.1331], ["La", 0.654, 0.7958, 0.439], ["Sc", 0.1829, 0.2234, 0.6387], ["O", 0.7443, 0.2774, 0.9855], ["Sc", 0.0639, 0.998, 0.5452], ["O", 0.3907, 0.8857, 0.8476], ["O", 0.8066, 0.5499, 0.7478], ["O", 0.2298, 0.8576, 0.6068], ["O", 0.557, 0.2395, 0.7141], ["O", 0.6327, 0.2987, 0.3564], ["O", 0.1316, 0.5195, 0.0915], ["Sc", 0.4555, 0.5226, 0.0063], ["O", 0.3363, 0.4004, 0.044], ["O", 0.7993, 0.1449, 0.1899], ["O", 0.4848, 0.1678, 0.5021], ["Sc", 0.9803, 0.7736, 0.3053], ["Sc", 0.8169, 0.5531, 0.3652], ["La", 0.6009, 0.5729, 0.7243], ["O", 0.5068, 0.9177, 0.5815], ["Sc", 0.4172, 0.3023, 0.8019], ["O", 0.2006, 0.2072, 0.012], ["O", 0.9822, 0.5855, 0.3011], ["Sc", 0.1132, 0.8848, 0.0576]]}, "structure_after_r2scan": {"lattice_angstrom": [[11.412, -0.022, 0.193], [-0.022, 11.33, -0.024], [0.193, -0.024, 11.542]], "sites_fractional": [["O", 0.9203, 0.0786, 0.5149], ["La", 0.8357, 0.2181, 0.3815], ["Sc", 0.6916, 0.3102, 0.1489], ["La", 0.9583, 0.1451, 0.0379], ["O", 0.0756, 0.0099, 0.9348], ["O", 0.4348, 0.6923, 0.7001], ["O", 0.8485, 0.7075, 0.4527], ["La", 0.5122, 0.117, 0.3182], ["La", 0.8714, 0.1513, 0.6955], ["Sc", 0.4997, 0.094, 0.6495], ["O", 0.685, 0.7608, 0.6506], ["O", 0.9546, 0.3443, 0.7232], ["La", 0.2673, 0.0607, 0.8762], ["Sc", 0.848, 0.4286, 0.6068], ["O", 0.7644, 0.27, 0.5745], ["O", 0.6914, 0.6355, 0.293], ["O", 0.2256, 0.3573, 0.7835], ["O", 0.8317, 0.8237, 0.2318], ["Sc", 0.3714, 0.2472, 0.0824], ["O", 0.1163, 0.3856, 0.2953], ["Sc", 0.0397, 0.6509, 0.9999], ["La", 0.7387, 0.6917, 0.0872], ["O", 0.9911, 0.5665, 0.5918], ["O", 0.8399, 0.0612, 0.879], ["O", 0.4631, 0.6985, 0.4391], ["Sc", 0.9847, 0.4467, 0.1743], ["O", 0.9718, 0.8208, 0.6429], ["Sc", 0.8493, 0.6925, 0.623], ["O", 0.0557, 0.5212, 0.8733], ["La", 0.8606, 0.4318, 0.9048], ["O", 0.9029, 0.7732, 0.982], ["O", 0.9158, 0.399, 0.449], ["Sc", 0.3726, 0.8495, 0.4832], ["O", 0.1981, 0.6294, 0.6842], ["O", 0.1785, 0.1426, 0.4695], ["O", 0.669, 0.9849, 0.3487], ["O", 0.0726, 0.8754, 0.4067], ["La", 0.3458, 0.557, 0.5495], ["O", 0.6331, 0.9237, 0.0815], ["O", 0.5068, 0.4402, 0.8676], ["O", 0.3427, 0.6526, 0.9553], ["Sc", 0.1026, 0.4758, 0.7154], ["Sc", 0.5971, 0.3224, 0.543], ["O", 0.4304, 0.1857, 0.9195], ["Sc", 0.2424, 0.3051, 0.3748], ["O", 0.609, 0.4663, 0.1141], ["La", 0.2039, 0.0197, 0.2798], ["O", 0.0822, 0.0962, 0.6938], ["O", 0.1773, 0.3865, 0.5432], ["La", 0.4461, 0.8186, 0.0427], ["O", 0.0046, 0.3392, 0.0278], ["O", 0.1808, 0.6357, 0.4305], ["Sc", 0.7513, 0.9714, 0.1979], ["O", 0.3389, 0.1572, 0.6981], ["O", 0.597, 0.0022, 0.7704], ["O", 0.3777, 0.9435, 0.3418], ["O", 0.4719, 0.4244, 0.6283], ["O", 0.0969, 0.7472, 0.1627], ["O", 0.3198, 0.196, 0.2546], ["La", 0.2452, 0.5911, 0.2209], ["O", 0.4386, 0.6439, 0.1679], ["O", 0.1321, 0.781, 0.9051], ["O", 0.8913, 0.5552, 0.0623], ["O", 0.5907, 0.6725, 0.9445], ["O", 0.036, 0.0068, 0.1705], ["Sc", 0.1123, 0.7357, 0.5639], ["Sc", 0.0652, 0.4918, 0.4376], ["Sc", 0.2888, 0.7263, 0.8158], ["Sc", 0.1747, 0.3883, 0.9701], ["O", 0.7022, 0.4989, 0.5219], ["La", 0.9535, 0.8895, 0.8357], ["Sc", 0.5364, 0.8459, 0.7246], ["O", 0.828, 0.3914, 0.2404], ["La", 0.5344, 0.5116, 0.2985], ["O", 0.3479, 0.4471, 0.3626], ["La", 0.6295, 0.112, 0.9383], ["O", 0.279, 0.9475, 0.0819], ["O", 0.5457, 0.2022, 0.1281], ["La", 0.6601, 0.7963, 0.4328], ["Sc", 0.1915, 0.2242, 0.6368], ["O", 0.7567, 0.2752, 0.9856], ["Sc", 0.0738, 0.9996, 0.5389], ["O", 0.3887, 0.8781, 0.8483], ["O", 0.8007, 0.5497, 0.7399], ["O", 0.2241, 0.8683, 0.5824], ["O", 0.5763, 0.2382, 0.716], ["O", 0.6327, 0.3059, 0.3504], ["O", 0.1275, 0.5224, 0.0866], ["Sc", 0.4726, 0.5345, 0.0107], ["O", 0.3378, 0.4162, 0.0649], ["O", 0.7978, 0.1431, 0.1879], ["O", 0.4977, 0.1826, 0.5027], ["Sc", 0.9765, 0.7683, 0.305], ["Sc", 0.8113, 0.5351, 0.3704], ["La", 0.5945, 0.5687, 0.7385], ["O", 0.4994, 0.9223, 0.573], ["Sc", 0.4271, 0.3149, 0.7815], ["O", 0.2104, 0.2166, 0.0112], ["O", 0.9766, 0.5816, 0.3039], ["Sc", 0.1172, 0.8904, 0.059]]}, "run_times": ["r²SCAN and HSE06 on the channel's crystal in our DFT code (8 atoms): 8 s on 16 vCPUs (Intel Xeon).", "melt, quench and vibrations of the glass with PET-MAD, 6 runs (100 atoms): 1,692 to 2,012 s each on 4 vCPUs (AMD EPYC).", "r²SCAN relaxation of the glass in our DFT code, 6 runs (100 atoms): 200 to 399 s each on 16 vCPUs (AMD EPYC, Intel Xeon).", "levels of the glass in our DFT code, once with HSE06 and twice with dielectric-dependent PBE0, 6 runs (100 atoms): 235 to 506 s each on 16 vCPUs (AMD EPYC, Intel Xeon).", "melt and quench of the insulator on the channel with PET-MAD, 10 runs (275 atoms): 928 to 2,354 s each on 16 vCPUs (AMD EPYC, Intel Xeon).", "r²SCAN relaxation of the stack in our DFT code, 10 runs (371 atoms): 235 to 701 s each on 16 vCPUs (AMD EPYC, Intel Xeon)."]}